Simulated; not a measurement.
{"formula": "Ge(SO3)2", "space_group": "P2_1/c", "property": "Seebeck coefficient against doping and temperature", "of": {"carriers": "holes"}, "method": {"name": "Boltzmann equation at a constant relaxation time, on r²SCAN's bands with spin–orbit coupling", "program": "The DFT code and BoltzTraP2 26.3.1", "known_error": "In our only tests with gaps over 1 eV in r²SCAN, on three oxides and TiCoSb, whose gaps reach 2.2 eV, it fell short of all 14 measured coefficients, typically by a third."}, "notes": ["BoltzTraP2 interpolated the bands from 207 k-points that symmetry leaves distinct, and misses further points near the edges by about 2 meV.", "Each mass is that of one parabolic band with as many holes and the same conductivity or Seebeck coefficient.", "The values without an axis are for grains of all orientations side by side. In so low a symmetry the axes are the conductivity's principal ones, which are found anew at each doping and temperature.", "While one sign of carrier conducts, the coefficient depends on how the relaxation time changes with energy, and not on its length. The second set of values has scattering in proportion to the density of states, which in doped crystals missed measurements by more, nearly always falling short, and sometimes had the wrong sign.", "Doping only moves the Fermi level in the static crystal's bands, which is crude at 10²¹ per cm³. Phonon drag and polarons are left out, and whether the crystal can be so doped or so heated isn't calculated.", "The remaining notes are on the crystal's structure and ground state.", "The gap in r²SCAN is typically 20 to 30% too narrow, by our tests."], "caution": "Some of these results are doubtful; see the notes after them.", "values": {"net_doping_per_cm3": [1e+18, 1e+19, 1e+20, 1e+21], "seebeck_coefficient_microvolt_per_K": {"300 K": [812, 613, 415, 218], "600 K": [865, 666, 468, 269], "900 K": [889, 690, 492, 293]}, "seebeck_coefficient_with_scattering_by_density_of_states_microvolt_per_K": {"300 K": [801, 603, 405, 210], "600 K": [874, 676, 478, 281], "900 K": [905, 707, 508, 310]}, "seebeck_coefficient_by_axis_microvolt_per_K": {"best conducting": {"300 K": [790, 592, 393, 193], "600 K": [841, 642, 444, 246], "900 K": [870, 671, 473, 274]}, "second": {"300 K": [842, 644, 445, 248], "600 K": [880, 682, 483, 283], "900 K": [893, 695, 496, 296]}, "third": {"300 K": [842, 643, 445, 251], "600 K": [907, 708, 510, 311], "900 K": [929, 731, 532, 333]}}, "conductivity_over_relaxation_time_1e18_per_ohm_m_s": {"300 K": [0.0031, 0.031, 0.31, 2.9], "600 K": [0.0024, 0.024, 0.24, 2.4], "900 K": [0.0021, 0.021, 0.21, 2.0]}, "conductivity_over_relaxation_time_by_axis_1e18_per_ohm_m_s": {"best conducting": {"300 K": [0.0054, 0.054, 0.54, 4.9], "600 K": [0.0035, 0.035, 0.35, 3.3], "900 K": [0.0027, 0.027, 0.27, 2.6]}, "second": {"300 K": [0.003, 0.03, 0.3, 3.0], "600 K": [0.0029, 0.029, 0.29, 2.9], "900 K": [0.0026, 0.026, 0.26, 2.6]}, "third": {"300 K": [0.00087, 0.0087, 0.087, 0.87], "600 K": [0.00093, 0.0093, 0.093, 0.93], "900 K": [0.00097, 0.0097, 0.097, 0.97]}}, "fermi_level_below_the_valence_band_top_eV": {"300 K": [-0.2, -0.14, -0.08, -0.01], "600 K": [-0.43, -0.31, -0.19, -0.07], "900 K": [-0.68, -0.5, -0.32, -0.14]}, "conductivity_mass_in_electron_masses": {"300 K": [9.1, 9.1, 9.1, 9.6], "600 K": [12, 12, 12, 12], "900 K": [14, 14, 14, 14]}, "seebeck_mass_in_electron_masses": {"300 K": [12, 12, 12, 11], "600 K": [8.9, 8.9, 8.8, 8.6], "900 K": [7.1, 7.1, 7.1, 6.9]}, "highest_power_factor_over_relaxation_time_1e10_W_per_m_K2_s": {"300 K": 14, "600 K": 17, "900 K": 17}, "doping_at_that_power_factor_per_cm3": {"300 K": 1e+21, "600 K": 1e+21, "900 K": 1e+21}, "seebeck_coefficient_at_that_power_factor_microvolt_per_K": {"300 K": 218, "600 K": 269, "900 K": 293}, "gap_of_these_bands_eV": 3.97}, "structure": {"cell": {"a": 4.907, "b": 6.643, "c": 8.67, "beta": 123.88}, "sites": [["Ge", "2a", 0, 0, 0], ["S", "4e", 0.32, 0.1866, 0.8086], ["O", "4e", 0.206, 0.0934, 0.2457], ["O", "4e", 0.2771, 0.1717, 0.9733], ["O", "4e", 0.3035, 0.7152, 0.5857]], "relaxed_in": "r²SCAN", "starting_structure": "a guess, made by putting other elements into another crystal's structure, and relaxing or resizing it with learned potentials"}, "ground_state": {"method": "r²SCAN", "program": "dft", "energy_above_hull_meV_per_atom": 32, "magnetic_order": "none"}, "notes_on_the_results": {"notes": ["The holes are so heavy that they may hop rather than move in bands, which the calculation assumes.", "The bands have a gap of 3.97 eV, against a gap of 3.97 eV without spin–orbit coupling.", "Within 0.3 eV of their top, the valence bands have maxima at a point near k = (0.06, 0.27, −0.04) (one valley), at the zone-boundary point k = (0, 0.5, 0) (one valley, 0.04 eV lower), at the zone-boundary point k = (0.5, 0, −0.5) (one valley, 0.06 eV lower), at the zone-boundary point k = (0.5, 0.5, 0) (one valley, 0.07 eV lower) and further off at other points. Here k is in the reciprocal axes of the conventional cell. Valleys with a barrier of under 15 meV between them count as one.", "The highest power factor is sought among the dopings of 10¹⁷ to 10²¹ per cm³ that give the coefficient the carriers' own sign, and leave the Fermi level within 0.5 eV of the gap. At 300, 600 and 900 K it is still rising at one of those limits."]}, "run_times": {"this_property": ["r²SCAN+SOC single point with band energies, 3 runs (18 atoms, 48 k-points): from 13 s (bands at 53 k-points) to 29 s (bands at 146 k-points) on 16 vCPUs (AMD EPYC), summing to 56 s.", "BoltzTraP2, band interpolation and Boltzmann transport (18 atoms, 10 bands, 207 irreducible k-points): 4 s on 4 vCPUs (Intel Xeon).", "BoltzTraP2, band interpolation and search for valleys (18 atoms, 10 bands, 207 irreducible k-points): 2 s on 4 vCPUs (Intel Xeon).", "Together these used 15 vCPU-minutes."]}}